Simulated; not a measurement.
{"formula": "Ac5Zr2O12", "space_group": "C2/m", "property": "magnetic ground state among collinear orders", "method": {"name": "r²SCAN", "program": "dft", "known_error": "On oxides and halides that come out as metals without a U in our tests, it told rightly whether a magnet has a net moment or is an antiferromagnet in 25 of 44, and gave moments to 32 of 38 that have no magnetic order."}, "notes": ["The moments are spins alone, and a site's is that within a sphere whose radius is about 0.4 of its atom's shortest bond.", "A label such as O2 counts that element's sites, in the structure's order.", "The values with spin–orbit coupling rest on a further run, with no atom moved and the spins started along c. All the others leave it out.", "r²SCAN can give a metal moments that are too large, or that the real one lacks, and can choose the wrong order."], "caution": "Some of these results are doubtful; see the notes after them.", "values": {"magnetic_order": "ferromagnetic", "kind_of_order_is_decided_in_this_method": false, "net_moment_μB_per_formula_unit": 1.0, "magnetisation_T": 0.035, "site_moments_μB": {"O2": 0.06, "O3": 0.16, "O4": 0.05}, "spin_polarisation_at_fermi_level_percent": -93, "whole_band_gap_of_the_insulating_spin_eV": 4.51, "with_spin_orbit": {"sizes_of_spin_moments_μB": {"O": {"from": 0.01, "to": 0.13}}, "net_spin_moment_μB_per_formula_unit": 0.86}, "without_it_on_the_same_k_points": {"sizes_of_spin_moments_μB": {"O": {"from": 0.02, "to": 0.16}}, "net_spin_moment_μB_per_formula_unit": 1.0}, "list_of_orders": [{"order": "parallel spins", "energy_meV_per_magnetic_atom": 0}, {"order": "no moments", "energy_meV_per_magnetic_atom": 11.7}]}, "structure": {"cell": {"a": 13.429, "b": 6.451, "c": 8.002, "beta": 106.99}, "sites": [["Ac", "2a", 0, 0, 0], ["Ac", "4i", 0.3024, 0, 0.6587], ["Ac", "4i", 0.3083, 0, 0.1444], ["Zr", "4h", 0, 0.2409, 0.5], ["O", "4i", 0.0005, 0, 0.6748], ["O", "4i", 0.498, 0, 0.6736], ["O", "8j", 0.1559, 0.2475, 0.0768], ["O", "8j", 0.1612, 0.2698, 0.5818]], "relaxed_in": "r²SCAN", "starting_structure": "a calculated one from the Alexandria database"}, "ground_state": {"method": "r²SCAN", "program": "dft", "energy_above_hull_meV_per_atom": 50}, "notes_on_the_results": {"notes": ["A rougher run with slight opposed spins ended close enough in energy to parallel spins that those may not be the lowest, so the kind of order isn't decided.", "By their coarse meshes of k-points, the list's energies can be several meV off.", "The polarisation is averaged over about 0.1 eV, and is negative since it favours the minority spin.", "This is the lowest state found from 12 collinear starts. The list's distances and energies, per magnetic atom, are from rougher runs with fewer k-points, on the structure relaxed from parallel spins. With the two compared states relaxed and with the full k-points, the best other state lies 11.1 meV per magnetic atom higher. One rougher run, whose opposed spins are slight within the atomic spheres, ended 4.2 meV per magnetic atom above parallel spins, and isn't counted among the other states. So parallel spins may lead by less or not at all. The atoms that count as magnetic here are 1/3 of the O.", "It is a half-metal, with its gap in the majority spin. The polarisation's average reaches an edge of that gap, so the polarisation isn't a half-metal's 100% in the other spin, and the crystal may only be near one. The crystal's carriers and moments are those of holes in its anions' p bands. A functional without exact exchange spreads such holes too far, and so can a hybrid on the same symmetric structure. A real crystal would probably trap them, on single anions or in bonds between two, and not be a magnetic metal.", "Spin–orbit coupling takes the ground state's density of states at the Fermi level from 0.42 to 0.56 per eV per atom."]}}